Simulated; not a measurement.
{"formula": "CaMn3(CO3)4", "space_group": "R32", "property": "Bader charges", "method": {"name": "r²SCAN+U (U = 1.7 eV on Mn), with Bader's analysis of the density", "program": "our DFT code", "known_error": "In our tests on over 100 crystals, our DFT code's and VASP's mean charges of an element differed by 0.01 e in the median, and by about 0.3 e at most, in perchlorates, where our DFT code's match a calculation with all the electrons."}, "notes": ["A Bader charge is not an oxidation state: in a salt it's usually smaller, and in an alloy it also counts how the atoms share the space.", "Our own script averages the atoms' charges, and gives any maximum of the density on a bond between two like atoms of a non-metal or metalloid to those atoms.", "The remaining notes are on the crystal's structure and ground state.", "In our tests on oxides of divalent Mn or Ni, the gap in r²SCAN with a U was mostly too narrow, by up to 1.8 eV.", "r²SCAN+U can choose the wrong magnetic order, or give one to a crystal that really has none."], "values": {"mean_charges_e": {"Ca": 1.68, "Mn": 1.62, "C": 2.38, "O": -1.34}, "mean_basin_volumes_Å3": {"Ca": 12.5, "Mn": 10.2, "C": 3.0, "O": 13.8}}, "structure": {"cell": {"a": 9.734, "c": 8.09}, "sites": [["Ca", "3a", 0, 0, 0], ["Mn", "9d", 0.534, 0, 0], ["C", "3b", 0, 0, 0.5], ["C", "9e", 0.4629, 0, 0.5], ["O", "9e", 0.5949, 0, 0.5], ["O", "9e", 0.868, 0, 0.5], ["O", "18f", -0.0008, 0.2003, 0.8244]], "relaxed_in": "r²SCAN+U (U = 1.7 eV on Mn)", "starting_structure": "a calculated one from the Alexandria database"}, "ground_state": {"method": "r²SCAN+U", "program": "our DFT code", "energy_above_hull_meV_per_atom": 15, "magnetic_order": "antiferromagnetic"}, "run_times": {"this_property": ["Our DFT code, r²SCAN+U single point with Bader charges (40 atoms, 88 k-points, spin-polarised): 82 s on 16 vCPUs (AMD EPYC)."]}}